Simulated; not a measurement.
{"formula": "V12Rh3Ir", "space_group": "Pmmm", "property": "relaxed structure and formation energy", "method": {"name": "r²SCAN", "program": "dft", "known_error": "On alloys and other crystals with few anions or none in our tests, it missed measured formation enthalpies by 0.05 eV per atom and volumes by 1.5% on average. Its competing phases and elements may have used any of our builds. Put on one zero, their energies agreed within 0.13 meV per atom in nine of ten, but about one magnetic run in fifty ended in another state."}, "notes": ["A learned potential took the relaxation's first steps, and DFT finished it. No distortion of lower symmetry was looked for, except any that an order of spins or orbitals brings, so the crystal may be unstable against one.", "The values with spin–orbit coupling rest on a further run, with no atom moved. All the others leave it out.", "The hull is built from a list of measured and predicted phases of these elements, in the same method. Most of those were relaxed by a learned potential and then loosely by DFT, which in a few left the potential's cell as it was.", "In our tests the cohesive energies of 22 transition metals missed by 0.4 eV per atom on average, and a compound carries its elements' errors in proportion.", "The states at the Fermi level are averaged over about 0.1 eV.", "A label such as V1 counts that element's sites, in the structure's order.", "The formation energy is relative to bcc V, fcc Rh and fcc Ir.", "Our list of phases has no other structure of this formula, so none was compared."], "structure": {"cell": {"a": 4.749, "b": 4.75, "c": 9.498}, "sites": [["V", "2i", 0.25, 0, 0], ["V", "2j", 0.25, 0, 0.5], ["V", "2r", 0, 0.5, 0.1246], ["V", "2r", 0, 0.5, 0.3745], ["V", "4v", 0.5, 0.25, 0.2504], ["Rh", "1f", 0.5, 0.5, 0], ["Rh", "2q", 0, 0, 0.2495], ["Ir", "1h", 0.5, 0.5, 0.5]], "relaxed_in": "r²SCAN", "before_relaxation": {"source": "a guess, made by putting other elements into another crystal's structure, and relaxing or resizing it with learned potentials", "space_group": "Pmmm", "cell": {"a": 4.753, "b": 4.754, "c": 9.515}, "sites": [["V", "2i", 0.2497, 0, 0], ["V", "2j", 0.2508, 0, 0.5], ["V", "2r", 0, 0.5, 0.1246], ["V", "2r", 0, 0.5, 0.375], ["V", "4v", 0.5, 0.2504, 0.2501], ["Rh", "1f", 0.5, 0.5, 0], ["Rh", "2q", 0, 0, 0.2501], ["Ir", "1h", 0.5, 0.5, 0.5]]}}, "values": {"formation_energy_eV_per_atom": -0.414, "energy_above_hull_meV_per_atom": 1, "cohesive_energy_eV_per_atom": 5.38, "band_gap_eV": 0.0, "states_at_fermi_level_per_eV_per_atom": 0.5, "unenhanced_sommerfeld_coefficient_mJ_per_K2_per_mol_of_atoms": 1.17, "density_g_per_cm3": 8.62, "volume_Å3_per_atom": 13.39, "magnetic_order": "none", "formation_energy_with_spin_orbit_eV_per_atom": -0.417, "band_gap_with_spin_orbit_eV": 0.0, "states_at_fermi_level_with_spin_orbit_per_eV_per_atom": 0.5, "dimensions_of_bonding": 3, "is_polar": false, "nearest_neighbours_Å": {"V–V": 2.37, "V–Ir": 2.65, "V–Rh": 2.65}, "neighbours": {"V1 and V3": "10 V (2 at 2.37 and 8 at 2.91 Å) and 4 Rh at 2.65 to 2.66 Å", "V2 and V4": "10 V (2 at 2.37 to 2.38 and 8 at 2.90 to 2.91 Å), 2 Ir at 2.66 Å and 2 Rh at 2.66 Å", "V5": "10 V (2 at 2.37, 2 at 2.90 and 6 at 2.91 Å), 1 Ir at 2.65 Å and 3 Rh (2 at 2.65 and 1 at 2.66 Å)", "Rh1 and Rh2": "12 V at 2.65 to 2.66 Å [icosahedron]", "Ir": "12 V (4 at 2.65 and 8 at 2.66 Å) [icosahedron]"}, "lowest_mixture_of_other_formulas": [{"formula": "V3Rh", "space_group": "Pm-3n", "share_of_atoms": 0.75, "formation_energy_eV_per_atom": -0.365, "structure_is_from": "the Materials Project"}, {"formula": "V3Ir", "space_group": "Pm-3n", "share_of_atoms": 0.25, "formation_energy_eV_per_atom": -0.563, "structure_is_from": "the Materials Project"}], "energy_above_that_mixture_meV_per_atom": 1}, "notes_on_the_results": {"notes": ["The relaxed crystal is itself among the listed phases, one built by analogy with a form of V₁₂IrAl₃.", "No lower state came from starting with parallel or opposed spins."]}, "run_times": {"relaxation_and_ground_state": ["The learned potential PET-OMat, first guess at the structure, which DFT may not use (16 atoms): 7 s on 4 vCPUs (Intel Xeon).", "r²SCAN single point, 2 runs (16 atoms): 10 s (48 k-points, spin-polarised) and 25 s (144 k-points, light settings) on 4 vCPUs.", "r²SCAN single point, 11 runs (16 atoms): from 13 s to 32 s (both of those: 144 k-points, spin-polarised, light settings) on 16 vCPUs (Intel Xeon), summing to 3.8 min.", "r²SCAN relaxation (16 atoms, 180 k-points, 5 steps): 9 s on 16 vCPUs (AMD EPYC).", "r²SCAN single point with band energies (16 atoms, 216 k-points, bands at 207 k-points): 32 s on 16 vCPUs (Intel Xeon).", "r²SCAN single point with density of states (16 atoms, 108 k-points, 864-point k-mesh for the density of states): 28 s on 16 vCPUs (Intel Xeon).", "r²SCAN+SOC single point with density of states (16 atoms, 108 k-points, 864-point k-mesh for the density of states): 54 s on 16 vCPUs (Intel Xeon).", "Together these used 96 vCPU-minutes."]}}